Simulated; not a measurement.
{"formula": "Cs2Sb3O(PO4)3", "space_group": "P-1", "property": "effective masses", "method": {"name": "r²SCAN without spin–orbit coupling or phonons, as the bare bands' conductivity masses, averaged over each edge's carriers at 300 K", "program": "The DFT code and BoltzTraP2 26.3.1"}, "notes": ["A carrier's mass is the harmonic mean over directions.", "The distance to the next band is the least at one k-point, among the states within 0.1 eV of the edge.", "A density-of-states mass gives the effective density of states at 300 K, and can lie under the conductivity mass where a band isn't parabolic.", "Spin–orbit coupling on its heavy atoms can change the masses markedly.", "Coordinates of k are in the reciprocal axes of the conventional cell.", "The remaining notes are on the crystal's structure and ground state.", "The gap in r²SCAN is typically 20 to 30% too narrow, by our tests."], "caution": "Some of these results are doubtful; see the notes after them.", "values": {"electron_mass_mₑ": 3.3, "electron_masses_by_direction_mₑ": {"at 12° from a": 2.1, "at 10° from the normal to the ac plane": 4.2, "at 12° from the normal to the ab plane": 5.0}, "electron_density_of_states_mass_mₑ": 5.1, "effective_density_of_conduction_states_at_300_K_per_cm3": 2.9e+20, "conduction_bottom_at": "near k = (0.33, −0.25, 0.28)", "distance_to_the_next_conduction_band_eV": 0.01, "hole_mass_mₑ": 7.7, "hole_masses_by_direction_mₑ": {"at 16° from [110]": 4.8, "at 4° from [1−10]": 6.7, "at 5° from the normal to the ab plane": 33}, "hole_density_of_states_mass_mₑ": 6.2, "effective_density_of_valence_states_at_300_K_per_cm3": 3.9e+20, "valence_top_at": "Γ", "distance_to_the_next_valence_band_eV": 0.12}, "structure": {"cell": {"a": 7.362, "b": 9.693, "c": 11.698, "alpha": 98.72, "beta": 105.05, "gamma": 109.04}, "sites": [["Cs", "2i", 0.0213, 0.1328, 0.2084], ["Cs", "2i", 0.3687, 0.6242, 0.5828], ["Sb", "2i", 0.0715, 0.4047, 0.8105], ["Sb", "2i", 0.3723, 0.1243, 0.6326], ["Sb", "2i", 0.4902, 0.7339, 0.9571], ["P", "2i", 0.0232, 0.2163, 0.5406], ["P", "2i", 0.3317, 0.5321, 0.1659], ["P", "2i", 0.3928, 0.9531, 0.1454], ["O", "2i", 0.0107, 0.3534, 0.6237], ["O", "2i", 0.0937, 0.1192, 0.6267], ["O", "2i", 0.1693, 0.535, 0.23], ["O", "2i", 0.1821, 0.2711, 0.4804], ["O", "2i", 0.193, 0.8765, 0.5479], ["O", "2i", 0.2457, 0.8886, 0.2095], ["O", "2i", 0.2469, 0.6104, 0.8159], ["O", "2i", 0.2675, 0.5621, 0.0398], ["O", "2i", 0.3329, 0.8695, 0.0092], ["O", "2i", 0.3493, 0.3797, 0.1606], ["O", "2i", 0.3947, 0.0532, 0.7867], ["O", "2i", 0.4295, 0.1218, 0.1533], ["O", "2i", 0.4612, 0.3428, 0.7514]], "relaxed_in": "r²SCAN", "starting_structure": "a measured one from the Crystallography Open Database"}, "ground_state": {"method": "r²SCAN", "program": "dft", "energy_above_hull_meV_per_atom": 0, "magnetic_order": "none"}, "notes_on_the_results": {"on_the_method": {"known_error": "We have no test on bands as narrow as its electrons' and holes', whose masses depend strongly on the functional, and whose real carriers often hop as small polarons."}}, "run_times": {"this_property": ["r²SCAN single point with band energies, 6 runs (42 atoms, 18 k-points): from 10 s (bands at 1 k-point) to 2.0 min (bands at 320 k-points) on 16 vCPUs (AMD EPYC), summing to 7.0 min.", "BoltzTraP2, band interpolation and Boltzmann transport (42 atoms, 7 bands, 554 irreducible k-points): 4 s on 4 vCPUs (AMD EPYC).", "Together these used 1.9 vCPU-hours."]}}